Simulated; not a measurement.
{"formula": "Au2SbTe", "space_group": "R3m", "property": "orbital make-up of the electronic states", "method": {"name": "r²SCAN, with Löwdin's projections of the states", "program": "our DFT code", "known_error": "In our tests on 61 crystals, our DFT code and VASP agreed within 0.05 eV on a centre and 1 point on a share nine times in ten, but another choice of orbitals often changes a share by 10 to 60% of itself, and typically moves a centre by 0.1 eV, or by 0.3 for an early metal's d and 0.7 for a metal's p."}, "notes": ["Our DFT code projects the states on free atoms' orbitals, made orthogonal by Löwdin's method, and our own script averages over energy, so counts and shares are approximate.", "A shell's centre is the mean energy of the middle 80% of its filled states, over all its element's atoms, and its marks are the means around their 10% and 90% points. Its count includes its share of the bonds, so a formally empty shell has one too.", "Energies are from the Fermi level, and states are counted down to −12 eV, or −17 for Sb 5s, Sb 5p, Te 5s and Te 5p. A shell may have gaps between its marks, so its centre is a mean and needn't be a level. Weight in a distant band can pull a mark far out, and the centre too.", "Densities of states are of both spins, and are converged to about 5%, except beside narrow peaks and in dips. Those at the Fermi level are averaged over about 0.1 eV, so beside a steep edge they take in its tail.", "The rest of the states lies in shells that aren't named, such as most elements' outer s, or in no orbital, as between the atoms. Most metals' empty p shells aren't projected on, so their neighbours' counts and shares take in part of that weight.", "These states are calculated without spin–orbit coupling, which would split Au 5d, Sb 5p and Te 5p."], "values": {"filled_shells": {"Au 5d": {"electrons_per_atom": 9.6, "centre_eV": -4.68, "lower_mark_eV": -6.1, "upper_mark_eV": -3.1}, "Sb 5s": {"electrons_per_atom": 1.9, "centre_eV": -9.15, "lower_mark_eV": -11.2, "upper_mark_eV": -3.0}, "Sb 5p": {"electrons_per_atom": 3.2, "centre_eV": -3.42, "lower_mark_eV": -7.0, "upper_mark_eV": -0.6}, "Te 5s": {"electrons_per_atom": 1.9, "centre_eV": -11.56, "lower_mark_eV": -12.7, "upper_mark_eV": -5.8}, "Te 5p": {"electrons_per_atom": 4.3, "centre_eV": -3.28, "lower_mark_eV": -6.5, "upper_mark_eV": -0.6}}, "states_at_the_fermi_level_per_eV_per_atom": 0.37, "mean_states_per_eV_per_atom_in_ranges_from_the_fermi_level": {"−1.5 to 0 eV": 0.49, "−0.3 to 0 eV": 0.47, "0 to 0.3 eV": 0.34, "0 to 1.5 eV": 0.39}, "shares_at_the_fermi_level_percent": {"Te 5p": 32, "Sb 5p": 32, "Au 5d": 14, "Sb 5s": 4, "Te 5s": 2, "the rest": 16}, "states_at_the_fermi_level_per_eV_per_atom_of_its_element": {"Au 5d": 0.1, "Sb 5s": 0.061, "Sb 5p": 0.47, "Te 5s": 0.029, "Te 5p": 0.49}}, "structure": {"cell": {"a": 4.165, "c": 19.111}, "sites": [["Au", "3a", 0, 0, 0], ["Au", "3a", 0, 0, 0.2583], ["Sb", "3a", 0, 0, 0.5224], ["Te", "3a", 0, 0, 0.7426]], "relaxed_in": "r²SCAN", "starting_structure": "a calculated one from the Alexandria database"}, "ground_state": {"method": "r²SCAN", "program": "our DFT code", "energy_above_hull_meV_per_atom": 76, "magnetic_order": "none"}, "notes_on_the_results": {"notes": ["Within 1.5 eV of the Fermi level the density of states, per eV and atom and averaged over about 0.1 eV, is highest (0.54) at −1.45 eV. Within 1.5 eV of the Fermi level it is lowest (0.33) at +0.15 eV."]}, "run_times": {"this_property": ["Our DFT code, r²SCAN single point with density of states (4 atoms, 10×10×10 k-mesh, 19×19×19 k-mesh for the density of states): 25 s on 16 vCPUs (AMD EPYC)."]}}